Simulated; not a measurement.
{"film": "amorphous Ga₂O₃", "defect": "one H in an oxygen vacancy", "method": "Plane-wave PAW DFT in VASP 6.6.1, with the potentials In_d, Ga_d_GW, Zn, O and H, at 450 eV, in a periodic amorphous cell of about 72 metal atoms, made self-consistent at the one k-point (¼, ¼, ¼). Each run begins with a rough one in PBEsol, which in a charged cell gives a BRMIX warning, as it starts from neutral atoms. Every run is a single point at a structure that r²SCAN relaxed in our DFT code, in a cell that a learned potential had quenched. A defect's structure is a minimum from a search about one site. It needn't be the lowest there, nor its charge the stable one. The cell has one defect for about 100 O, and a uniform background cancels any charge. Its O are matched to the perfect film's by the least movement, which also names any vacant site, and a distance from the defect is from the nearest of that site and its H. r²SCAN and LAK are meta-GGAs, and HSE06 is a screened hybrid. A quadrupole coupling, as NMR sees it, is C_Q = eQV_zz/h, where V_zz is the largest principal value in size of the electric field gradient at the nucleus, with the atoms at rest and no spin. η is that tensor's asymmetry, from 0 to 1, and near 1 the sign of C_Q means little. Q is 2.85783 for ²H, −25.58 for ¹⁷O, 772 for ¹¹⁵In, 107 for ⁷¹Ga and 122 for ⁶⁷Zn, in mb (Pyykkö, Mol. Phys. 116, 1328, 2018), the last good to 8%. The cores are frozen, so their polarisation is left out. The atoms described are any H, any hydroxyl's O, the nearest metal to any H on metal and, where electrons are trapped, the nearby metal or pair of metals whose spheres gain most s electrons in r²SCAN. Beside an H, those must also match the metals that hold the electrons in our DFT code. If that leaves no O or no metal, the most changed one is added, which is that within 4 Å whose 1s level the defect moves most, up or down. In, Ga and Zn count as bonded to O within 2.65, 2.35 and 2.5 Å, and to H within 2.45, 2.2 and 2.25, and H to O within 1.3.", "film's_making": "The film is modelled by 8 cubic, periodic and stoichiometric cells of 180 atoms, with no surface and no hydrogen of their own. A learned potential cooled each from a melt, at 10 K/ps from 1,900 to 700 K, at no pressure. r²SCAN relaxed the cells to zero pressure, though a cube keeps a shear stress of about 1 GPa, and aged them: it put a vacancy (neutral, and +2) or a proton at each O, or a hydride beside each metal atom, relaxed, undid that and relaxed again, and kept any form that was over 0.04 eV lower with no O–O or metal–metal bond. A wider search can still find lower ones. A sputtered or ALD film isn't made so, and its structure may differ.", "known_errors": "Against PySCF's r²SCAN with all electrons in 11 small molecules, the gradients at In, Ga and Zn were on average 10 to 12% too small with the usual potentials, and 2 to 4% with semicore ones, which free the next s and p shells. With either they were about 4% too small at O, and 3% too large at H. In four cells of amorphous InGaZnO₄, semicore potentials raised In's by 10%, Ga's by 9% and Zn's by 4%. No value here is corrected for that. In five defects' cells with the usual potentials, a cutoff of 600 eV or four k-points moved an element's in r²SCAN by under 1% on average. No larger cell was tried, and no second code has repeated a film.", "lab_check": "Against seven measured couplings of Zn, Ga and O in crystalline oxides and hydroxides, r²SCAN's median miss was 20%, which misses our bar of 15%, LAK's 20% and HSE06's 18%. r²SCAN's were 20 to 26% too small at three Ga, 43% at the one Zn, and up to 17% too large at three O. With semicore potentials, which we tried afterwards, its median miss was 18%. We found none at In or H, or in a film.", "series": "Quadrupole couplings: single H atoms in oxygen vacancies in amorphous Ga₂O₃", "cell": {"name": "cell 4, site 179", "atoms_with_no_defect": "Ga72 O108", "side_Å": 12.82, "film's_density_g/cm³": 5.26}, "charge": "+1", "hydrogen_is": "H on metal", "metals_about_the_vacant_site_in_the_perfect_film": "Ga3", "atoms_within_4_Å_of_the_defect_or_described_below,_by_their_numbers_in_this_cell,_xyz_in_Å": "the vacant site: 0.37 -0.43 -0.06; H 179: 0.00 0.00 0.00; Ga 66: -1.18 -0.81 0.57; Ga 8: 2.36 -0.45 1.50; O 164: 2.86 -0.99 -0.25; Ga 47: 2.12 -0.73 -1.93; O 127: -0.55 -2.36 1.49; O 167: 1.57 1.05 -2.08; O 171: -2.11 0.17 1.97; O 120: -2.20 -1.79 -0.64; O 174: 2.26 1.49 1.13; O 122: 0.99 -0.39 2.91; O 89: -1.28 2.79 0.27; O 166: -1.44 0.98 -2.65; O 123: -2.99 1.03 -0.33; O 103: 1.18 -2.23 -2.57; O 75: 2.32 -2.33 1.89; Ga 6: -1.97 2.31 -1.46; Ga 30: -2.53 1.94 1.38; Ga 22: 2.28 2.43 -1.09; Ga 69: 0.42 -2.16 3.08; O 72: 0.99 -4.17 -0.24; Ga 48: 0.17 1.84 -3.38", "about_this_form": ["The film doesn't go back once this defect is undone, so its changes include a lasting rearrangement."], "nuclei": [{"nucleus": "²H of atom 179", "is": "an H on metal", "neighbours_(and_how_many_O_each_metal_has)": "Ga at 1.54 Å (3 O); nearest O at 2.81 and 2.85 Å", "C_Q_MHz": {"r²SCAN": 0.079, "LAK": 0.083, "HSE06": 0.079}, "η": {"r²SCAN": 0.03, "LAK": 0.03, "HSE06": 0.03}}, {"nucleus": "¹⁷O of atom 120", "is": "the most changed O within 4 Å", "neighbours_(and_how_many_O_each_metal_has)": "Ga at 1.85 Å (4 O), Ga at 1.86 Å (3 O), Ga at 1.95 Å (5 O)", "from_the_defect_Å": 2.91, "in_the_perfect_film": "Ga at 1.84 Å (4 O), Ga at 1.88 Å (4 O), Ga at 1.98 Å (5 O)", "moved_from_there_Å": 0.2, "in_the_perfect_film_in_r²SCAN": {"C_Q_MHz": 6.59, "η": 0.11}, "C_Q_MHz": {"r²SCAN": 6.25, "LAK": 5.93, "HSE06": 6.42}, "η": {"r²SCAN": 0.13, "LAK": 0.13, "HSE06": 0.14}}, {"nucleus": "⁷¹Ga of atom 66", "is": "the nearest metal to an H on metal", "neighbours": "O at 1.86, 1.92 and 1.94 Å; H at 1.54 Å; nearest metal Ga at 3.16 Å", "from_the_defect_Å": 1.54, "in_the_perfect_film": "O at 1.84, 1.84, 1.89 and 1.90 Å; nearest metal Ga at 3.17 Å", "moved_from_there_Å": 0.19, "in_the_perfect_film_in_r²SCAN": {"C_Q_MHz": 12.4, "η": 0.51}, "C_Q_MHz": {"r²SCAN": -30.6, "LAK": -30.4, "HSE06": -31.2}, "η": {"r²SCAN": 0.52, "LAK": 0.53, "HSE06": 0.52}}], "other_atoms_within_4_Å": {"columns": "the atom (and its neighbours), its distance from the defect in Å, C_Q in MHz in the perfect film in r²SCAN, the same here in r²SCAN, LAK and HSE06, and η here in r²SCAN", "rows": ["Ga 8 (5 O) 2.53 -19.6 24.7 25.0 25.2 0.14", "O 164 (Ga3) 2.56 5.67 5.79 5.50 5.93 0.09", "Ga 47 (4 O) 2.58 -17.7 17.4 17.6 18.1 0.40", "O 127 (Ga3) 2.64 6.71 6.34 5.98 6.52 0.18", "O 167 (Ga3) 2.78 5.46 5.53 -5.26 5.77 0.99", "O 171 (Ga3) 2.89 6.52 6.13 5.70 6.37 0.06", "O 174 (Ga3) 2.93 5.55 4.08 3.94 4.17 0.22", "O 122 (Ga3) 3.03 5.25 5.47 5.12 5.66 0.29", "O 89 (Ga3) 3.08 3.76 3.44 3.19 3.57 0.23", "O 166 (Ga3) 3.17 -5.81 -5.91 -5.57 -6.07 0.69", "O 123 (Ga3) 3.18 3.87 3.64 3.47 3.68 0.95", "O 103 (Ga3) 3.20 5.84 5.94 5.62 6.09 0.60", "O 75 (Ga4) 3.35 3.70 2.77 2.64 2.86 0.71", "Ga 6 (5 O) 3.37 -11.1 -11.5 -11.5 -11.8 0.64", "Ga 30 (5 O) 3.47 -9.7 9.9 9.9 10.4 0.90", "Ga 22 (4 O) 3.50 -32.9 -36.4 -36.6 -37.8 0.48", "Ga 69 (5 O) 3.58 -24.3 -17.0 -17.1 -17.6 0.84", "O 72 (Ga3) 3.80 3.87 4.18 3.99 4.24 0.83", "Ga 48 (6 O) 3.85 -13.0 -18.7 -18.9 -19.5 0.79"]}, "run_times": ["r²SCAN ground state, with core levels and field gradients, in VASP, 2 runs (180 atoms): 483 to 592 s each on 16 vCPUs (Intel Xeon).", "LAK ground state, with core levels and field gradients, in VASP (180 atoms): 570 s on 16 vCPUs (Intel Xeon).", "HSE06 ground state, with core levels and field gradients, in VASP (180 atoms): 3,234 s on 16 vCPUs (AMD EPYC)."]}